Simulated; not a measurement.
{"formula": "UH2Cl2", "space_group": "R-3m", "property": "band gap", "method": {"name": "HSE06, without phonons or spin–orbit coupling", "program": "dft", "known_error": "We have no test on such magnets, and in our tests on four magnetic dioxides of actinides HSE06 missed the measured gap by 0.3 eV on average."}, "notes": ["The least direct gap is taken within one spin.", "HSE06's band edges were sought on its k-mesh, at points where the ground state's bands lie at or near their edges, and where its own levels pointed to a narrower gap. So a place that symmetry doesn't fix is usually taken from those bands, and is only rough.", "Spin–orbit coupling, which is left out, splits a partly filled f shell, and may change this gap markedly.", "Coordinates of k are in the reciprocal axes of the conventional cell.", "The remaining notes are on the crystal's structure and ground state.", "A partly filled 5f shell has several states in r²SCAN, and a calculation can end in one that is up to 0.1 eV per atom above the lowest, with another gap and another ranking of the magnetic orders.", "The ground state's moments on uranium are the spins alone, without the orbital moments that spin–orbit coupling brings. The real moments on uranium, and their order, may be quite different, or they may vanish.", "r²SCAN puts the filled 5f levels of uranium too high and the empty ones too low, so the real gap may be much wider than r²SCAN's, as it was by 1.5 to 2 eV in our tests of three dioxides.", "r²SCAN+rVV10 can choose the wrong magnetic order, or give one to a crystal that really has none."], "caution": "Some of these results are doubtful; see the notes after them.", "values": {"band_gap_eV": 2.61, "gap_type": "indirect", "valence_top_at": "Γ", "conduction_bottom_at": "near k = (0.2, 0, 0.8)", "least_direct_gap_eV": 2.71, "least_direct_gap_at": "near k = (0, 0.1, 1.1)", "band_gap_with_spin_orbit_eV": null}, "structure": {"cell": {"a": 3.652, "c": 20.955}, "sites": [["U", "3a", 0, 0, 0], ["H", "6c", 0, 0, 0.3558], ["Cl", "6c", 0, 0, 0.2376]], "relaxed_in": "r²SCAN+rVV10", "starting_structure": "a calculated one from the Alexandria database"}, "ground_state": {"method": "r²SCAN+rVV10", "program": "dft", "energy_above_hull_meV_per_atom": 94, "band_gap_eV": 0.52, "band_gap_with_spin_orbit_eV": 0.4, "magnetic_order": "ferromagnetic", "kind_of_order_is_decided_in_this_method": false}, "notes_on_the_results": {"notes": ["Both edges belong to the majority spin.", "HSE06's state is the lower of two that were found with the d or f orbitals filled differently, by 4 meV per atom.", "HSE06 with spin–orbit coupling isn't set up here for magnets. The change that the coupling makes in r²SCAN+rVV10 would leave a gap of 2.49 eV, but what it does to this partly filled shell there needn't hold in HSE06.", "The remaining notes are on the crystal's structure and ground state.", "The magnetic order is undecided, since the lowest states are too close to rank with confidence.", "A distortion to a lower symmetry strains the crystal by up to 1.3% and shifts atoms by up to 0.01 Å, which is averaged out in the structure that is given."]}, "run_times": {"this_property": ["HSE06 single point with band energies, 2 runs (5 atoms, 100 k-points, bands at 5 k-points, spin-polarised): 70 s to 2.1 min each on 16 vCPUs.", "PBEsol+U single point, 2 runs (5 atoms, 32 k-points, spin-polarised): 6 to 8 s each on 4 vCPUs (Intel Xeon).", "PBEsol+U search for the lowest filling of the orbitals (5 atoms, 32 k-points, spin-polarised, light settings): 23 s on 4 vCPUs (Intel Xeon).", "Together these used 56 vCPU-minutes."]}}